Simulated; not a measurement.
{"formula": "Rb6MgO4", "space_group": "P6_3mc", "property": "relaxed structure and formation energy", "method": {"name": "r²SCAN", "program": "dft", "known_error": "On oxides and halides in our tests, it missed measured formation enthalpies by 0.07 eV per atom and volumes by 1% on average. Its competing phases and elements may have used any of our builds. Put on one zero, their energies agreed within 0.13 meV per atom in nine of ten, but about one magnetic run in fifty ended in another state."}, "notes": ["A learned potential took the relaxation's first steps, and DFT finished it. No distortion of lower symmetry was looked for, except any that an order of spins or orbitals brings, so the crystal may be unstable against one.", "The hull is built from a list of measured and predicted phases of these elements, in the same method. Most of those were relaxed by a learned potential and then loosely by DFT, which in a few left the potential's cell as it was.", "A label such as Rb1 counts that element's sites, in the structure's order.", "The formation energy is relative to bcc Rb, hcp Mg and O₂ molecules.", "The gap in r²SCAN is typically 20 to 30% too narrow, by our tests."], "values": {"formation_energy_eV_per_atom": -1.413, "energy_above_hull_meV_per_atom": 0, "cohesive_energy_eV_per_atom": 3.01, "band_gap_eV": 1.8, "gap_is_direct": true, "least_direct_gap_eV": 1.8, "density_g_per_cm3": 4.23, "volume_Å3_per_atom": 21.47, "magnetic_order": "none", "dimensions_of_bonding": 3, "is_polar": true, "nearest_neighbours_Å": {"Mg–O": 2.02, "Rb–O": 2.75}, "neighbours": {"Rb1": "4 O (1 at 2.75, 1 at 2.93 and 2 at 2.96 Å) [RbO₄, with angles of 71, 101, 111 and 137°]", "Rb2": "6 O at 2.87 to 3.40 Å, 2 Mg at 3.22 and 3.39 Å and 2 Rb at 3.27 Å", "Mg": "4 O (1 at 2.02 and 3 at 2.06 Å) [MgO₄ tetrahedron]", "O1": "1 Mg at 2.02 Å and 9 Rb (3 at 2.92, 3 at 2.93 and 3 at 3.40 Å)", "O2": "1 Mg at 2.06 Å and 7 Rb at 2.75 to 3.07 Å"}, "lowest_mixture_of_other_formulas": [{"formula": "Rb2O", "space_group": "Fm-3m", "share_of_atoms": 0.545, "formation_energy_eV_per_atom": -1.059, "structure_is_from": "the Materials Project"}, {"formula": "Rb2MgO2", "space_group": "Ibam", "share_of_atoms": 0.455, "formation_energy_eV_per_atom": -1.826, "structure_is_from": "the Materials Project"}], "energy_above_that_mixture_meV_per_atom": -5}, "structure": {"cell": {"a": 8.898, "c": 6.888}, "sites": [["Rb", "6c", 0.1436, 0.8564, 0], ["Rb", "6c", 0.4629, 0.5371, 0.3251], ["Mg", "2b", "1/3", "2/3", 0.7229], ["O", "2b", "1/3", "2/3", 0.0156], ["O", "6c", 0.2065, 0.7935, 0.627]], "relaxed_in": "r²SCAN", "before_relaxation": {"source": "a calculated one from the Alexandria database", "space_group": "P6_3mc", "cell": {"a": 9.086, "c": 6.978}, "sites": [["Rb", "6c", 0.1446, 0.8554, 0], ["Rb", "6c", 0.462, 0.538, 0.3319], ["Mg", "2b", "1/3", "2/3", 0.7298], ["O", "2b", "1/3", "2/3", 0.0224], ["O", "6c", 0.2074, 0.7926, 0.6312]]}}, "notes_on_the_results": {"notes": ["Learned potentials relaxed some other structures of this formula and put them higher, and DFT didn't calculate them. The nearest is in space group P4_2/nmc, and is estimated to lie about 115 meV per atom higher.", "The relaxed crystal is itself among the listed phases, one built by analogy with a form of K₆MgO₄.", "No moments survive from a start with parallel spins.", "The band gap is direct, at Γ."]}, "run_times": {"relaxation_and_ground_state": ["The learned potential PET-MAD, first guess at the structure, which DFT may not use (22 atoms): 15 s on 4 vCPUs (AMD EPYC).", "r²SCAN single point, 2 runs (22 atoms): 52 s (36 k-points, spin-polarised) and 61 s (150 k-points) on 4 vCPUs (Intel Xeon).", "r²SCAN relaxation (22 atoms, 36 k-points, 5 steps): 9 s on 16 vCPUs (AMD EPYC).", "r²SCAN single point with band energies (22 atoms, 36 k-points, bands at 40 k-points): 26 s on 16 vCPUs (Intel Xeon).", "r²SCAN single point with band energies (22 atoms, 36 k-points, bands at 3 k-points): 27 s on 4 vCPUs (Intel Xeon).", "Together these used 20 vCPU-minutes."]}}